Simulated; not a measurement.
{"material": "amorphous SiO₂/largely crystalline HfO₂ with an oxide layer of 50% Gd and 50% La", "family": "dipole layers between amorphous silica and largely crystalline hafnia", "design": {"dopant": "La", "codopant": "Gd", "share": 50}, "added_cations_1e14_per_cm2": {"Gd": 3.63, "La": 3.63}, "method": "Learned potentials made this structure. NEP89 quenched the two films, and PET-MAD relaxed them, and then, with every mass set to 25 u, melted the middle of the stack at 5000 K, held it at 3200 K for 4.5 ps, cooled it to 1400 K in 9 ps and then to 100 K, and relaxed it. r²SCAN in VASP at 420 eV (PAW, Γ point, dipole correction) then relaxed it for up to 12 steps, towards 0.12 eV/Å. Atoms tagged 0 stayed where the potentials put them, and those tagged 2 moved as one body. A threshold shift is the vacuum step of a blank, which is the same stack with a layer of HfO₂, less this stack's. The learned potential is poor for open 4f shells, so it melted Y in place of Gd, and only the DFT relaxation tells the two apart. There Gd is trivalent, with its 4f electrons held in the core, so their levels are left out of the gap. Our DFT code has no PAW file of Eu, Gd or Yb with 4f in the core, so VASP calculated these cells. The undoped ones are our DFT code's.", "check_against_measurements": "This method missed its check: for six elements, differences between mean shifts were 0.32 V off, where 0.25 was allowed and predicting no change gives 0.44. That supports a large change's direction, and not its size. The other quantities are unchecked. Measured with Gd alone, in other stacks: about −0.35 V from a cap of unknown dose, though +0.11 V without the gate's silicon overlayer (Caraveo-Frescas et al., Applied Physics Letters, 2012).", "limits": "There is no silicon channel, gate metal or fixed charge, and the layer was put at the interface by hand. The potentials have no explicit long-range electrostatics. PET-MAD's energies favour large dipoles more than r²SCAN's do, so it probably exaggerates differences between layers. The slab's free faces can set its gap. The melt's height is fixed by an assumed volume for each oxide, which the added thickness mostly repeats.", "note": "This is one small glass. Its step scatters from glass to glass by 0.6 to 1.2 V, depending on the layer, so only the mean of many is a prediction. A state's shares are of its weight inside VASP's PAW spheres, and another division would give other shares.", "zero_of_the_shifts": "The blank only adds HfO₂ to HfO₂, which should shift nothing, yet its vacuum step lies 0.26 ± 0.05 V from that of the stack with no layer, for an unknown cause. So the zero of these shifts is unsure by about that much, and those from the blank were mostly more negative than the measured ones.", "threshold_shift_of_all_cells_V": {"mean": -0.617, "standard_error": 0.077, "cells": 128, "mean_from_the_stack_with_no_layer": -0.352}, "r2SCAN": {"vacuum_step_hafnia_less_silica_eV": -0.078, "slab_gap_eV": 4.126, "highest_filled_state_shares": {"O": 0.95, "Si": 0.0, "Hf": 0.05, "La": 0.0, "Gd": 0.0}, "lowest_empty_state_shares": {"O": 0.42, "Si": 0.2, "Hf": 0.11, "La": 0.16, "Gd": 0.13}, "threshold_shift_V": -0.92, "largest_force_left_eV_per_angstrom": 0.324, "dopants": {"Gd": {"effective_coordination_number": 4.89, "oxygen_bond_angstrom": 2.246, "share_of_its_oxygens_on_Si": 0.47, "share_of_its_oxygens_on_Hf": 0.47}, "La": {"effective_coordination_number": 5.17, "oxygen_bond_angstrom": 2.407, "share_of_its_oxygens_on_Si": 0.19, "share_of_its_oxygens_on_Hf": 0.86}}, "Si_O_Si_bridges": 43, "oxygens_on_one_Si": 9, "O_O_bonds": 0}, "structure_from_the_learned_potentials": {"cell_angstrom": [10.5, 10.5, 30.0], "elements": "O O Si Si Si Si O Si O O O Si O O O O O O O O Si Si Si Si O O O O O O O Si O O O O O O Si O Si O O O Si Si Si Si O O Si Si Si O O O Si O O O O O O Si Si Si O O O O O O Hf O O O Hf O Hf O O Hf Hf O Hf O O O O Hf O Hf Hf O O O O O O O O O O O O O O O O Hf O O Hf Hf O Hf O O O O Hf Hf Hf O Hf Hf Hf Hf O O O O O O Hf O O O O Hf Hf O O Hf O La O O O O O La O O Gd O La La Gd O O Gd Gd O", "tags": "01000011111001110101001001000010001001101101101111101111101100010011000011211122222122212221112211222121211111121222211212121221121122211211212111111111111111111111", "positions_angstrom": [[1.488, 1.186, 7.217], [3.224, 1.44, 9.949], [5.208, 3.607, 6.561], [2.001, 6.512, 8.782], [0.108, 1.765, 7.912], [2.524, 10.424, 6.991], [8.657, 4.03, 13.902], [8.616, 2.668, 13.123], [4.749, 3.831, 13.892], [3.496, 10.0, 12.948], [7.67, 1.103, 10.1], [10.142, 4.735, 8.212], [2.964, 9.984, 8.51], [10.489, 5.155, 12.041], [4.57, 9.505, 10.457], [9.083, 1.397, 13.972], [0.076, 7.246, 5.418], [8.992, 10.428, 16.236], [6.92, 10.474, 6.43], [9.688, 2.563, 11.705], [5.449, 0.636, 6.764], [6.545, 5.991, 6.703], [3.234, 4.024, 13.358], [3.738, 6.014, 6.426], [5.057, 3.62, 8.178], [6.61, 3.66, 10.134], [7.717, 6.801, 5.947], [5.443, 2.107, 6.084], [2.614, 6.814, 5.594], [1.752, 9.341, 6.059], [2.454, 6.899, 10.28], [5.653, 4.68, 9.241], [9.348, 0.839, 7.402], [1.266, 7.563, 7.786], [7.56, 8.893, 11.148], [9.539, 5.99, 7.391], [3.376, 6.123, 8.011], [4.268, 7.535, 12.065], [10.486, 4.048, 10.953], [9.103, 8.836, 6.532], [4.516, 9.153, 12.04], [0.116, 1.652, 9.484], [10.342, 3.314, 7.431], [1.281, 0.974, 11.689], [6.668, 2.183, 10.815], [9.23, 7.217, 6.347], [2.364, 2.085, 11.131], [9.328, 10.412, 14.597], [4.721, 5.452, 10.317], [9.493, 4.3, 9.668], [10.368, 1.125, 10.967], [4.172, 0.146, 9.389], [3.656, 6.291, 11.208], [5.332, 1.417, 11.119], [7.178, 7.167, 13.205], [3.158, 2.592, 12.464], [7.325, 8.675, 12.765], [7.96, 9.428, 8.627], [1.472, 3.395, 10.718], [9.598, 10.238, 10.869], [6.523, 4.466, 6.135], [3.907, 4.44, 5.998], [3.986, 0.092, 6.244], [8.12, 10.019, 10.146], [1.427, 7.761, 6.169], [8.323, 10.082, 7.2], [10.235, 4.983, 16.401], [3.1, 5.31, 12.354], [5.176, 6.732, 6.236], [1.083, 5.178, 8.822], [6.45, 5.825, 8.354], [5.37, 0.556, 8.383], [5.709, 4.418, 18.769], [2.248, 0.22, 20.855], [7.504, 4.212, 22.76], [9.033, 7.549, 16.853], [4.445, 7.006, 17.103], [7.164, 3.077, 17.999], [7.505, 7.993, 24.139], [0.509, 6.746, 22.558], [4.004, 4.218, 22.77], [5.755, 5.329, 23.043], [4.002, 7.996, 24.145], [9.271, 6.009, 20.9], [5.755, 0.085, 23.052], [0.504, 4.217, 22.769], [9.254, 1.447, 24.532], [4.369, 3.247, 17.655], [2.253, 1.452, 24.539], [4.004, 2.748, 24.163], [5.754, 1.449, 24.529], [0.677, 6.657, 20.381], [2.155, 9.396, 19.136], [5.639, 0.262, 20.905], [2.254, 9.144, 24.576], [2.254, 3.897, 24.582], [0.472, 5.476, 18.736], [0.431, 10.204, 14.709], [9.251, 3.892, 24.581], [0.507, 9.471, 22.759], [3.997, 1.499, 22.576], [3.898, 8.266, 18.793], [2.253, 6.702, 24.523], [1.147, 2.23, 16.69], [7.503, 1.494, 22.574], [2.244, 2.655, 19.862], [7.448, 5.571, 18.903], [6.016, 8.474, 17.331], [7.185, 2.392, 12.402], [5.586, 9.452, 19.324], [0.605, 0.297, 18.758], [3.992, 6.747, 22.559], [0.629, 0.428, 16.735], [0.506, 7.994, 24.144], [5.756, 9.14, 24.571], [2.254, 0.09, 23.057], [7.504, 9.467, 22.753], [5.627, 7.988, 20.68], [2.46, 6.585, 16.857], [4.003, 9.471, 22.76], [7.923, 8.981, 17.485], [0.504, 2.747, 24.164], [3.917, 6.817, 20.476], [9.255, 6.697, 24.511], [0.506, 1.527, 20.398], [9.254, 5.328, 23.043], [2.254, 5.334, 23.048], [7.394, 6.803, 20.464], [7.799, 8.497, 19.41], [5.757, 3.894, 24.582], [9.71, 2.82, 19.608], [5.729, 5.496, 20.858], [5.752, 6.7, 24.51], [0.506, 1.499, 22.577], [7.504, 2.745, 24.16], [4.071, 5.682, 18.794], [9.382, 0.426, 20.973], [9.253, 9.138, 24.569], [2.268, 5.521, 20.932], [0.416, 6.817, 17.02], [9.256, 0.084, 23.052], [5.74, 5.526, 16.782], [7.502, 6.741, 22.556], [3.899, 1.647, 20.414], [0.63, 8.037, 18.771], [6.13, 5.674, 14.532], [2.103, 9.592, 16.89], [2.056, 4.129, 14.415], [5.771, 1.114, 15.203], [6.946, 0.23, 18.387], [5.906, 9.521, 12.862], [2.438, 8.511, 14.716], [5.425, 2.889, 20.126], [2.244, 8.046, 20.673], [9.061, 4.311, 18.155], [4.456, 7.294, 15.112], [2.242, 3.977, 17.721], [7.603, 1.702, 20.191], [5.637, 1.588, 17.178], [0.669, 7.149, 14.941], [4.068, 0.367, 18.803], [0.142, 5.156, 14.225], [5.019, 1.403, 13.331], [8.424, 9.41, 13.726]]}, "structure_after_r2SCAN": {"cell_angstrom": [10.5, 10.5, 30.0], "elements": "O O Si Si Si Si O Si O O O Si O O O O O O O O Si Si Si Si O O O O O O O Si O O O O O O Si O Si O O O Si Si Si Si O O Si Si Si O O O Si O O O O O O Si Si Si O O O O O O Hf O O O Hf O Hf O O Hf Hf O Hf O O O O Hf O Hf Hf O O O O O O O O O O O O O O O O Hf O O Hf Hf O Hf O O O O Hf Hf Hf O Hf Hf Hf Hf O O O O O O Hf O O O O Hf Hf O O Hf O La O O O O O La O O Gd O La La Gd O O Gd Gd O", "tags": "01000011111001110101001001000010001001101101101111101111101100010011000011211122222122212221112211222121211111121222211212121221121122211211212111111111111111111111", "positions_angstrom": [[1.488, 1.186, 7.217], [3.214, 1.44, 9.927], [5.208, 3.607, 6.561], [2.001, 6.512, 8.782], [0.108, 1.765, 7.912], [2.524, 10.424, 6.991], [8.636, 3.994, 13.902], [8.615, 2.634, 13.112], [4.765, 3.803, 13.846], [3.555, 9.976, 12.915], [7.683, 1.093, 10.085], [10.142, 4.735, 8.212], [2.964, 9.984, 8.51], [10.481, 5.166, 11.993], [4.586, 9.486, 10.43], [9.115, 1.352, 13.914], [0.076, 7.246, 5.418], [9.096, 10.406, 16.197], [6.92, 10.474, 6.43], [9.689, 2.559, 11.694], [5.449, 0.636, 6.764], [6.545, 5.991, 6.703], [3.248, 4.019, 13.335], [3.738, 6.014, 6.426], [5.057, 3.62, 8.178], [6.61, 3.656, 10.127], [7.717, 6.801, 5.947], [5.443, 2.107, 6.084], [2.614, 6.814, 5.594], [1.752, 9.341, 6.059], [2.446, 6.902, 10.279], [5.653, 4.68, 9.241], [9.348, 0.839, 7.402], [1.266, 7.563, 7.786], [7.598, 8.848, 11.119], [9.539, 5.99, 7.391], [3.376, 6.123, 8.011], [4.312, 7.516, 12.023], [10.472, 4.036, 10.934], [9.103, 8.836, 6.532], [4.579, 9.128, 12.014], [0.103, 1.641, 9.479], [10.342, 3.314, 7.431], [1.288, 0.966, 11.674], [6.668, 2.168, 10.791], [9.23, 7.217, 6.347], [2.358, 2.084, 11.113], [9.404, 10.378, 14.556], [4.706, 5.442, 10.298], [9.479, 4.29, 9.649], [10.37, 1.117, 10.965], [4.172, 0.146, 9.389], [3.655, 6.286, 11.196], [5.33, 1.394, 11.069], [7.278, 7.114, 13.166], [3.14, 2.604, 12.437], [7.395, 8.626, 12.741], [7.96, 9.428, 8.627], [1.456, 3.383, 10.682], [9.607, 10.228, 10.861], [6.523, 4.466, 6.135], [3.907, 4.44, 5.998], [3.986, 0.092, 6.244], [8.128, 10.006, 10.147], [1.427, 7.761, 6.169], [8.323, 10.082, 7.2], [10.38, 4.986, 16.394], [3.103, 5.306, 12.336], [5.176, 6.732, 6.236], [1.083, 5.178, 8.822], [6.45, 5.825, 8.354], [5.37, 0.556, 8.383], [5.789, 4.424, 18.655], [2.356, 0.212, 20.771], [7.612, 4.211, 22.663], [9.162, 7.537, 16.853], [4.568, 7.037, 17.031], [7.28, 3.102, 17.936], [7.613, 7.992, 24.042], [0.618, 6.745, 22.46], [4.113, 4.217, 22.672], [5.863, 5.327, 22.946], [4.111, 7.995, 24.047], [9.376, 5.979, 20.77], [5.863, 0.083, 22.954], [0.613, 4.216, 22.672], [9.362, 1.446, 24.434], [4.482, 3.298, 17.472], [2.362, 1.451, 24.442], [4.112, 2.747, 24.066], [5.863, 1.448, 24.432], [0.8, 6.675, 20.311], [2.288, 9.398, 19.059], [5.744, 0.26, 20.826], [2.363, 9.143, 24.478], [2.363, 3.895, 24.485], [0.662, 5.511, 18.675], [0.512, 10.197, 14.64], [9.359, 3.891, 24.484], [0.616, 9.47, 22.662], [4.105, 1.498, 22.479], [4.022, 8.266, 18.726], [2.361, 6.7, 24.425], [1.29, 2.186, 16.543], [7.611, 1.493, 22.477], [2.362, 2.616, 19.748], [7.481, 5.606, 18.819], [6.121, 8.486, 17.26], [7.191, 2.361, 12.376], [5.709, 9.441, 19.274], [0.743, 0.297, 18.666], [4.101, 6.746, 22.461], [0.748, 0.406, 16.667], [0.615, 7.993, 24.046], [5.865, 9.139, 24.474], [2.363, 0.089, 22.959], [7.613, 9.466, 22.655], [5.73, 7.971, 20.605], [2.576, 6.668, 16.747], [4.111, 9.47, 22.662], [8.022, 8.968, 17.435], [0.612, 2.746, 24.066], [4.022, 6.808, 20.391], [9.364, 6.696, 24.414], [0.619, 1.509, 20.314], [9.363, 5.327, 22.946], [2.362, 5.333, 22.95], [7.479, 6.793, 20.395], [7.885, 8.462, 19.342], [5.866, 3.893, 24.484], [9.841, 2.81, 19.544], [5.82, 5.482, 20.778], [5.861, 6.699, 24.412], [0.614, 1.498, 22.479], [7.613, 2.744, 24.062], [4.175, 5.699, 18.692], [9.5, 0.417, 20.874], [9.361, 9.136, 24.472], [2.381, 5.538, 20.852], [0.55, 6.84, 16.985], [9.364, 0.083, 22.955], [5.852, 5.552, 16.71], [7.611, 6.74, 22.458], [4.001, 1.618, 20.339], [0.75, 8.056, 18.707], [6.216, 5.59, 14.477], [2.222, 9.58, 16.804], [2.089, 4.145, 14.409], [5.965, 1.09, 15.131], [7.1, 0.204, 18.356], [5.972, 9.471, 12.83], [2.521, 8.456, 14.672], [5.488, 2.859, 19.956], [2.37, 8.053, 20.586], [9.162, 4.391, 18.163], [4.584, 7.289, 15.045], [2.333, 3.952, 17.609], [7.714, 1.724, 20.12], [5.752, 1.57, 17.137], [0.708, 7.155, 14.896], [4.186, 0.347, 18.733], [0.151, 5.164, 14.207], [5.012, 1.382, 13.326], [8.509, 9.366, 13.68]]}, "run_times": ["melt and quench of 2 cells with the learned potential PET-MAD, 64 runs (164 atoms): 2,233 to 5,214 s each on 4 vCPUs (AMD EPYC, Intel Xeon).", "r²SCAN relaxation in VASP, 128 runs (164 atoms): 1,324 to 6,794 s each on 16 vCPUs (AMD EPYC, Intel Xeon).", "HSE06 single point in VASP, 4 runs (164 atoms): 1,535 to 2,508 s each on 16 vCPUs (AMD EPYC)."]}